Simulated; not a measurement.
{"formula": "BaAu2Sn", "space_group": "R-3m", "property": "optical response and colour of a metal", "method": {"name": "r²SCAN", "program": "dft", "known_error": "In our tests on 21 metals, its reflectance near 633 nm missed the measured one by 4 percentage points in the median, but by 19 to 28 in copper, TiN and AuAl₂, and in an earlier test by 38 in VN."}, "notes": ["The spectrum is that of independent particles, without local fields or spin–orbit coupling. The free electrons' damping isn't calculated, but taken as 0.1 eV. The transitions between bands are smeared by 0.1 eV, and their lifetimes, which would smooth peaks and dips, are left out.", "r²SCAN puts the filled d bands of Au too high, so any transitions from them begin too low, in a true metal by some tenths of an eV.", "The lowest plasmon is taken as the first energy at which ε₁ rises through zero with an ε₂ under 2, or under 5 if that zero is sharp. The strongest peak of energy loss can lie far higher. Over 8 eV ε₁ often grazes zero, so the plasmon can be many eV wide, and another zero could have counted. Its energy hasn't been tested against measurement."], "values": {"unscreened_plasma_energy_of_free_electrons_eV": 5.21, "least_unscreened_plasma_energy_over_polarisations_eV": 1.57, "polarisation_of_plasmon_and_onset": "across c", "lowest_plasmon_eV": 8.63, "interband_onset_eV": null, "reflectance_percent": {"450 nm": 37, "550 nm": 54, "633 nm": 65, "650 nm": 65}, "permittivity_at_633_nm": {"ε1": -4.2, "ε2": 5.8}, "dip_in_reflectance": {"wavelength_nm": 470, "reflectance_percent": 36}, "interband_ε2": {"0.5 eV": 37, "0.75 eV": 40, "1 eV": 33, "1.25 eV": 14, "1.5 eV": 9.2, "2 eV": 5.6, "3 eV": 8.6, "5 eV": 5.0}, "plasmonic_quality_−ε1/ε2_at_633_nm": 0.72, "colour_CIELAB": {"L*": 78, "a*": 7, "b*": 18, "C*": 20}, "sunlight_absorbed_by_an_opaque_piece_percent": 39, "daylight_through_a_10_nm_film_percent": 47, "width_of_hyperbolic_range_eV": 0.29, "absorption_of_a_small_sphere_in_water_um2_per_um3": {"400 to 700 nm": 26, "700 to 1350 nm": 3.5}, "mean_interband_ε2_from_800_to_2500_nm": 27}, "structure": {"cell": {"a": 4.765, "c": 17.041}, "sites": [["Ba", "3a", 0, 0, 0], ["Au", "6c", 0, 0, 0.2087], ["Sn", "3b", 0, 0, 0.5]], "relaxed_in": "r²SCAN", "starting_structure": "a calculated one from the Alexandria database"}, "ground_state": {"method": "r²SCAN", "program": "dft", "energy_above_hull_meV_per_atom": 94, "magnetic_order": "none"}, "notes_on_the_results": {"notes": ["A reflectance is a flat surface's at normal incidence, and the colour is that of its mirror reflection in daylight. They and ε are means over polarisations. The film is free-standing, and the sunlight is AM1.5G. The sphere is far smaller than the wavelength, and a value for a range is a mean over photon energy. The dip is the lowest clear local minimum from 390 to 750 nm, and its place is only rough.", "The crystal is so anisotropic that the film is calculated from the whole tensor of ε, and not from its mean. The film's value is the daylight that passes through flat grains which are much wider than the wavelength, averaged over all their orientations, for unpolarised light that falls face on. A single crystal 10 nm thick would pass 44 to 57%, depending on its orientation. A film whose grains are far smaller than its thickness would pass 47%, by Bruggeman's effective medium. We haven't tested either model of the grains against a measured film, and grains of a size between them can give a value outside both.", "The free electrons' plasma energy is 5.21 eV (6.3 across c and 1.6 along c). The plasmon is given for light polarised across c, where the crystal conducts best. That polarisation's ε₁ first rises through zero at 2.66 eV, but with an ε₂ of 7.3 that is too damped to count as a plasmon. The lowest zero that is sharp, or has little loss, is the plasmon at 8.63 eV.", "Up to 8 eV, the mean ε₂ of the transitions between bands has a local peak of 9.4 at 3.5 eV. For light polarised across c, the ε₂ of the transitions between bands is already over 1 at 0.3 eV, the lowest energy that is looked at, so no onset is given. A clear window, in which it stays under 1 just above the plasmon, is looked for only where the plasmon lies under 5 eV.", "At 633 nm, by axis, ε is −11 + 4.8i across c and 9.6 + 7.6i along c. Depending on the polarisation, it reflects 80% across c and 33% along c, a contrast of 47 points.", "Between 0.5 and 5 eV, a small sphere of it in water absorbs with its most prominent peak at 2.32 eV, where its cross-section for each volume is 42 μm² per μm³ and ε is −3.9 + 4.4i for the polarisation that absorbs most. By 5 eV that cross-section has risen further, to 78. The sphere's plasmon needs ε₁ near −3.5 and a small ε₂.", "From 1.22 eV to 1.51 eV the crystal is hyperbolic: ε₁ is negative for one polarisation and positive for another, and in both larger in size than ε₂. The loss matters least at 1.40 eV, where ε is −30 + 12i across c and 10 + 8.5i along c. Its lower end is set by the positive ε₁, and just beyond it ε is 8.9 + 9.0i along c. Its upper end is set by the positive ε₁, and just beyond it ε is 10 + 10i along c. The next widest such range is from 1.83 to 2.05 eV."]}, "run_times": {"this_property": ["r²SCAN single point with independent-particle optics (4 atoms, 675 k-points, 69 bands, k·p interpolation between the k-points): 49 s on 4 vCPUs (AMD EPYC)."]}}